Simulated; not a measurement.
{"property": "charge levels of a point defect", "host": "hafnon, HfSiO₄", "formula": "HfSiO4", "space_group": "I4_1/amd", "defect": "an interstitial H", "symbol": "H_i", "method": "The defects' values and the gaps are calculated by DFT, and not measured. The main ones are the hybrid HSE06's, with PBE0's and r²SCAN's beside them where those were obtained. The program is the DFT code, a plane-wave PAW code, at 420 eV, with one mean-value k-point in each supercell. In every functional the cell is held at r²SCAN's lattice, and the host's sites and the distances between them are r²SCAN's. At each charge r²SCAN relaxed many starts in the small cell (sites, bonds made or broken, spins and random moves), and the best of those in the main cell. HSE06 then relaxed the best few at the charges that might be stable, with further starts where a carrier might settle on one atom. PBE0, whose gap is wider, relaxed HSE06's lowest states again. Charged cells have Kumagai and Oba's correction (Phys. Rev. B 89, 195205), by our own code, with the static permittivity. Band edges are the perfect crystal's in the same functional, a hybrid's from a coarse mesh plus r²SCAN's change to a fine one, and they aren't shifted to the measured gap. As a check of the size, r²SCAN's lowest structures were relaxed again in the large cell. There is no spin–orbit coupling, dispersion term or vibrational energy. Each run's spin is collinear and fixed. Open shells with no net spin were tried only on dangling bonds in a covalent crystal, or where some moments had turned over by themselves. Holes on separate anions were mostly tried only with parallel spins, so their net spin is undecided.", "known_error": "Against 60 measured levels of pairs, most of them in Si and none a deep one in an oxide, this method's HSE06 missed by 0.09 eV on average and by at most 0.42, so close levels or spins may be in the wrong order, and 14 of the 60 came out metastable or at or beyond a band's edge. Against 18 measured binding energies HSE06 missed by 0.21 eV on average and by at most 0.74, nearly always binding too strongly. Other functionals' values weren't checked against measurements. Levels in wide-gap oxides and nitrides are probably less sure, since they move with the share of exact exchange. The large cell moved about 95% of r²SCAN's levels and bindings by 0.09 eV or less, though it tends to move a layered host's further. Searching 61 defects again, with three times the random moves, found a lower state in HSE06 for 5 of them, by 0.2 to 0.5 eV, and at 7 of 183 stable charges.", "definitions": "Each charge has the lowest sites, shape and spin that were found for it, so a level may join states on unlike sites. Levels are thermodynamic. Stable charges, structures and unlabelled values are HSE06's. A level at or just beyond an edge is of a localised state, and may lie inside the real gap, above all where HSE06's is too narrow. Another functional's values are for the same charges, from its own valence band, and may lie outside its own gap. They're left out where no such state was obtained in it, or its lowest isn't counted. A state isn't counted if a carrier has over 30% of its weight spread on the far half of the atoms, so shallow, hydrogen-like levels are missing, and such a donor or acceptor shows as charged across the gap. Nor is one in which the host breaks down at an extreme charge, by joining its anions with more holes than the parts bring or by further atoms leaving their sites, though most that have a milder charge's shape do count, as do most pairs with v_O at +2. Such states weren't searched in full. A state's energy is its cell's less the perfect cell's, with its electrons exchanged at the valence band's top and no reservoir for its atoms. Its nearest atoms are in Å from its middle. An atom's moment is the spin in its share of the cell, which can be a neighbour's dangling bond's. A small v is a vacancy.", "notes_with_values_in_HSE06_unless_they_name_another_method": ["Some of these results are doubtful; see the notes after them."], "band_gap_eV": {"HSE06": 7.24, "PBE0": 8.02, "r2SCAN": 6.0}, "stable_charges_in_HSE06": [1, -1], "charge_transition_levels": [{"transition": "(+1/-1)", "above_valence_band_eV": {"HSE06": 4.74, "PBE0": 5.14, "r2SCAN": 3.86, "r2SCAN_in_the_large_cell": 3.86}, "below_conduction_band_in_HSE06_eV": 2.5}], "levels_of_metastable_charges_between": [{"transition": "(+1/0)", "above_valence_band_eV": {"HSE06": 6.1, "r2SCAN": 5.11}, "below_conduction_band_in_HSE06_eV": 1.14}, {"transition": "(0/-1)", "above_valence_band_eV": {"HSE06": 3.39, "r2SCAN": 2.61}, "below_conduction_band_in_HSE06_eV": 3.86}], "states": [{"method": "HSE06", "charge": 1, "stable_for_fermi_levels_eV": [0.0, 4.74], "net_spin_μB": 0, "structure": "One H lies between the sites, with 1 O at 0.99 Å.", "energy_eV": {"HSE06": -18.557}, "of_which_Kumagai_Oba_correction_eV": 0.15, "nearest_atoms": ["H 0.00 0.00 0.00", "O -0.98 0.13 0.08", "O 1.84 0.14 -0.41", "Si -1.27 1.47 -0.93", "O 0.77 -1.95 1.05", "O 0.78 1.38 1.72", "O -0.07 -1.99 -1.27", "O -0.06 1.46 -1.98", "Si 2.01 1.37 0.65", "Hf -1.31 -2.08 0.64", "O -1.31 2.55 0.25", "O -1.29 -0.73 2.49", "Hf -1.28 1.40 2.20", "Hf 2.02 -1.97 -0.87"]}, {"method": "HSE06", "charge": 0, "stable_for_fermi_levels_eV": null, "net_spin_μB": 1, "structure": "One H lies between the sites, with 2 Si at 1.91 Å and 4 O at 1.92 to 2.04 Å. Its largest moments, in μB, are 0.59 on H, 0.11 on O and 0.11 on O.", "energy_eV": {"HSE06": -12.459}, "of_which_Kumagai_Oba_correction_eV": 0}, {"method": "HSE06", "charge": -1, "stable_for_fermi_levels_eV": [4.74, 7.24], "net_spin_μB": 0, "structure": "One H lies between the sites, with 2 Si at 1.61 Å.", "energy_eV": {"HSE06": -9.074}, "of_which_Kumagai_Oba_correction_eV": 0.111, "nearest_atoms": ["H 0.00 0.00 0.00", "Si 0.00 -1.45 -0.69", "Si 0.00 1.45 0.69", "O 0.00 0.43 1.99", "O 0.00 -0.43 -1.99", "O 1.23 -1.77 0.37", "O 1.23 1.77 -0.37", "O -1.24 -1.76 0.37", "O -1.24 1.76 -0.37", "Hf 0.00 -1.67 2.27", "Hf -0.01 1.67 -2.27"]}, {"method": "HSE06", "charge": -2, "stable_for_fermi_levels_eV": null, "net_spin_μB": 1, "structure": "One H lies between the sites, with 1 Si at 1.61 Å. Of the host's other atoms, these have drawn together: Si–Hf from 3.61 to 2.90 Å. Its largest moments, in μB, are 0.37 on Hf and 0.12 on H.", "energy_eV": {"HSE06": -1.438}, "of_which_Kumagai_Oba_correction_eV": 0.462}, {"method": "HSE06", "charge": -4, "stable_for_fermi_levels_eV": null, "net_spin_μB": 1, "structure": "One H lies between the sites, with 1 Si at 1.56 Å. Of the host's other atoms, these have drawn together: Hf–Si from 3.61 to 2.89 Å and Si–Si from 3.61 to 2.43 Å. Of the host's other atoms, these have drawn apart: O–Si from 1.62 to 2.57 Å. Its largest moments, in μB, are 0.48 on Hf and 0.10 on H.", "energy_eV": {"HSE06": 12.988}, "of_which_Kumagai_Oba_correction_eV": 1.949}], "search": {"charges_tried": [-5, -4, -3, -2, -1, 0, 1], "r2SCAN_relaxations_in_the_small_cell": 456, "r2SCAN_relaxations_in_the_main_cell": 46, "HSE06_relaxations": 14}, "host_crystal": {"lattice": "relaxed in r²SCAN", "primitive_cell_Å": ["3.2908 3.2908 2.9857", "-3.2908 -3.2908 2.9857", "3.2908 -3.2908 -2.9857"], "atoms_Å": ["Hf 0.0000 -1.6454 0.7464", "Hf 3.2908 -1.6454 2.2393", "Si 3.2908 -1.6454 -0.7464", "Si 0.0000 -1.6454 3.7321", "O 3.2908 -2.8605 -1.8219", "O 0.0000 -0.4302 4.8076", "O 1.2151 -1.6454 2.6566", "O 2.0756 -1.6454 0.3291", "O 0.0000 -3.7210 1.1637", "O 3.2908 0.4302 1.8219", "O -1.2151 -1.6454 2.6566", "O 4.5059 -1.6454 0.3291"], "static_permittivity_in_r2SCAN_xx_yy_zz": [11.6, 11.6, 11.6], "supercells": {"small": {"atoms": 96, "nearest_image_Å": 11.1}, "main": {"atoms": 180, "nearest_image_Å": 13.7, "matrix": [[3, 1, 1], [-1, 0, 2], [-2, -3, -2]], "k_point": [0.23, -0.23, 0.25]}, "large": {"atoms": 360, "nearest_image_Å": 15.9}}}, "notes_on_the_results": {"notes_with_values_in_HSE06_unless_they_name_another_method": ["H_i(-3) has a state in which atoms of the host have left their sites to take the further electrons, which isn't counted. It would lie under the more positive charges for a Fermi level above 6.92 eV."]}, "run_times": ["search of many r²SCAN relaxations, four at a time, in the small cell, 7 runs (97 atoms): 861 to 3,439 s each on 16 vCPUs (AMD EPYC).", "r²SCAN relaxation, in the main cell, 47 runs: 76 to 803 s each on 8 vCPUs (AMD EPYC).", "HSE06 band edges, in the primitive cell (12 atoms): 20 s on 32 vCPUs (AMD EPYC).", "r²SCAN band edges, in the primitive cell, 2 runs (12 atoms): 6 to 15 s each on 32 vCPUs (AMD EPYC).", "HSE06 relaxation, in the main cell, 15 runs: 7 to 42 s each on one H100.", "HSE06 relaxation, in the main cell, which ended unfinished: 20 s on one H100.", "r²SCAN relaxation, in the large cell, 5 runs: 5 to 46 s each on one H100.", "PBE0 relaxation, in the main cell, 5 runs: 6 to 11 s each on one H100.", "PBE0 band edges, in the primitive cell (12 atoms): 15 s on 32 vCPUs (AMD EPYC)."]}